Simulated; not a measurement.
{"formula": "SmCrO4", "space_group": "I4_122", "property": "magnetic ground state among collinear orders", "method": {"name": "r²SCAN+U (U = 1 eV on Cr)", "program": "our DFT code", "known_error": "On oxides and halides with a U in our tests, it told rightly whether a magnet has a net moment or is an antiferromagnet in 158 of 184, missed measured ordered moments by 0.3 μB on average, and gave an order to 10 of 11 that really have none. Its competing phases and elements may have used one too. Put on one zero, their energies agreed within 0.13 meV per atom in nine of ten, but about one magnetic run in fifty ended in another state."}, "notes": ["The moments are spins alone, and a site's is that within a sphere whose radius is about 0.4 of its atom's shortest bond.", "Sm is calculated as trivalent, with its 4f electrons held in the core, so their moment and levels are left out. Its PAW file is pslibrary's, regenerated with an added f projector that was set by agreement with VASP.", "Sm's empty 4f level may really lie below the conduction band, and narrow the gap.", "With a U, an order of the d orbitals can distort a crystal far more than it really does."], "caution": "Some of these results are doubtful; see the notes after them.", "values": {"magnetic_order_without_4f_moments": "ferromagnetic", "kind_of_order_is_decided_in_this_method": true, "net_moment_without_4f_moments_μB_per_formula_unit": 1.0, "magnetisation_without_4f_moments_T": 0.14, "site_moments_without_4f_moments_μB": {"Cr": 0.79}, "list_of_orders": [{"order": "parallel spins", "energy_meV_per_magnetic_atom": 0}, {"order": "spins opposed in 1/4 of the Cr–Cr pairs at 3.96 Å, 1/4 at 5.98 Å and half at 6.03 Å", "energy_meV_per_magnetic_atom": 3.1}, {"order": "spins opposed in 1/4 of the Cr–Cr pairs at 3.96 Å, 3/4 at 5.98 Å and half at 6.03 Å", "energy_meV_per_magnetic_atom": 4.0}, {"order": "spins opposed in half of the Cr–Cr pairs at 3.96 Å, half at 5.98 Å and all at 6.03 Å", "energy_meV_per_magnetic_atom": 6.2}, {"order": "spins opposed in all of the Cr–Cr pairs at 3.96 Å, all at 5.98 Å and none at 6.03 Å", "energy_meV_per_magnetic_atom": 11.6}]}, "structure": {"cell": {"a": 7.25, "c": 6.336}, "sites": [["Sm", "4a", 0, 0, 0], ["Cr", "4b", 0, 0, 0.5], ["O", "16g", 0.0052, 0.1799, 0.3291]], "relaxed_in": "r²SCAN+U (U = 1 eV on Cr)", "starting_structure": "a measured one from the Crystallography Open Database"}, "ground_state": {"method": "r²SCAN+U", "program": "our DFT code", "energy_above_hull_meV_per_atom": 0}, "notes_on_the_results": {"notes": ["By their coarse meshes of k-points, the list's energies can be several meV off.", "The crystal's structure is within 0.1 Å of space group I4_1/amd.", "The crystal's relaxation began in space group I4_1/amd with 12 atoms in the primitive cell, and didn't keep that symmetry.", "This is the lowest state found from 13 collinear starts. The list's distances and energies, per Cr, are from rougher runs with fewer k-points, on the structure relaxed from parallel spins. With the two compared states relaxed and with the full k-points, the best other state of short period lies 4.0 meV per Cr higher. An order that turns over less often, as with two layers up and two down, lies closer to parallel spins, at +3.1 meV per Cr with the full k-points, but isn't counted as the best other state. The list leaves out further states, from +6.4 up.", "The electrons with a U may settle in several states, and this is the lowest that a search found in this cell. The orbitals with a U have less symmetry than the starting structure, and the atoms were free to follow. A run that starts from free atoms' orbitals, with high parallel spins, ends instead in a metal. That lies 6 meV per atom above the lowest state that a search of the orbitals finds, with both on a starting guess that a learned potential had relaxed and DFT hadn't.", "In our tests on oxides of tetravalent or pentavalent Cr, so narrow a gap in r²SCAN with a U was typically a quarter of HSE06's. So it may be several times too narrow, though the only one that we could set against measurement was too wide."]}}